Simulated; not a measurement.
{"formula": "Ag5PTe2S4", "space_group": "Amm2", "property": "Seebeck coefficient against doping and temperature", "of": {"carriers": "electrons"}, "method": {"name": "Boltzmann equation at a constant relaxation time, on HSE06's bands with spin–orbit coupling, as our own script fitted them to its levels and r²SCAN's", "program": "The DFT code and BoltzTraP2 26.3.1", "known_error": "In our tests on five undoped semimetals at 300 K, it had the wrong sign in two, and missed the measured coefficients by 8 to 79 μV/K, while it gave another, Fe₂VAl, a false gap of about 1 eV. In later tests with the DFT code on ScAs and WSi₂, whose bands overlap by over 1 eV, it had the right signs, and missed their small coefficients by up to 7 μV/K. In our tests on 16 doped crystals with gaps under 1 eV in r²SCAN, it missed 66 measured coefficients by 20 μV/K in the median, and nine in ten by under 70."}, "notes": ["BoltzTraP2 interpolated the bands from 613 k-points that symmetry leaves distinct, and misses further points near the edges by about 2 meV.", "The undoped values hang on the gap, and the coefficient above all on the assumption that electrons and holes have the same relaxation time.", "Each mass is that of one parabolic band with as many electrons and the same conductivity or Seebeck coefficient. Those are of the electrons alone, and count the undoped crystal's own among them. The Seebeck mass is null where no such band was found.", "While one sign of carrier conducts, the coefficient depends on how the relaxation time changes with energy, and not on its length. The second set of values has scattering in proportion to the density of states, which in doped crystals missed measurements by more, nearly always falling short, and sometimes had the wrong sign.", "The highest power factor is sought among the dopings of 10¹⁷ to 10²¹ per cm³ that give the coefficient the carriers' own sign, and leave the Fermi level within 0.5 eV of the gap.", "Doping only moves the Fermi level in the static crystal's bands, which is crude at 10²¹ per cm³. Phonon drag and polarons are left out, and whether the crystal can be so doped or so heated isn't calculated.", "The remaining notes are on the crystal's structure and ground state.", "r²SCAN puts Cu's and Ag's filled d levels too high, so such a compound's gap is typically 0.6 to 1.1 eV too narrow, and can close."], "caution": "Some of these results are doubtful; see the notes after them.", "values": {"net_doping_per_cm3": [1e+18, 1e+19, 1e+20, 1e+21], "seebeck_coefficient_microvolt_per_K": {"300 K": [-133, -258, -110, 1], "600 K": [-40, -76, -146, -1], "900 K": [-31, -41, -102, -6]}, "seebeck_coefficient_with_scattering_by_density_of_states_microvolt_per_K": {"300 K": [-184, -229, -73, 2], "600 K": [-101, -123, -139, 1], "900 K": [-103, -108, -131, -4]}, "seebeck_coefficient_by_axis_microvolt_per_K": {"a": {"300 K": [435, 110, -113, -14], "600 K": [346, 352, 190, -41], "900 K": [354, 358, 368, -95]}, "b": {"300 K": [-76, -257, -114, -5], "600 K": [20, -23, -144, -13], "900 K": [23, 11, -79, -24]}, "c": {"300 K": [-136, -258, -110, 1], "600 K": [-44, -80, -146, 0], "900 K": [-36, -46, -104, -5]}}, "conductivity_over_relaxation_time_1e18_per_ohm_m_s": {"300 K": [1.4, 4.1, 32, 110], "600 K": [11, 12, 28, 110], "900 K": [25, 26, 33, 110]}, "conductivity_over_relaxation_time_by_axis_1e18_per_ohm_m_s": {"a": {"300 K": [0.013, 0.0065, 0.029, 0.12], "600 K": [0.16, 0.13, 0.052, 0.12], "900 K": [0.48, 0.45, 0.24, 0.15]}, "b": {"300 K": [0.12, 0.31, 2.5, 11], "600 K": [1.1, 1.1, 2.3, 11], "900 K": [2.5, 2.5, 3.0, 11]}, "c": {"300 K": [4.1, 12, 92, 320], "600 K": [33, 35, 82, 320], "900 K": [73, 74, 97, 310]}}, "undoped_seebeck_coefficient_microvolt_per_K": {"300 K": -52, "600 K": -36, "900 K": -30}, "undoped_seebeck_coefficient_with_scattering_by_density_of_states_microvolt_per_K": {"300 K": -127, "600 K": -98, "900 K": -102}, "undoped_seebeck_coefficient_by_axis_microvolt_per_K": {"a": {"300 K": 437, "600 K": 346, "900 K": 354}, "b": {"300 K": 15, "600 K": 25, "900 K": 24}, "c": {"300 K": -56, "600 K": -39, "900 K": -35}}, "undoped_conductivity_over_relaxation_time_1e18_per_ohm_m_s": {"300 K": 1.3, "600 K": 11, "900 K": 25}, "undoped_conductivity_over_relaxation_time_by_axis_1e18_per_ohm_m_s": {"a": {"300 K": 0.016, "600 K": 0.16, "900 K": 0.48}, "b": {"300 K": 0.11, "600 K": 1.1, "900 K": 2.5}, "c": {"300 K": 3.9, "600 K": 33, "900 K": 73}}, "undoped_carriers_of_each_sign_per_cm3": {"300 K": 2e+18, "600 K": 2.3e+19, "900 K": 6.6e+19}, "fermi_level_above_the_conduction_band_bottom_eV": {"300 K": [-0.07, -0.03, 0.05, 0.42], "600 K": [-0.07, -0.06, 0.03, 0.42], "900 K": [-0.06, -0.05, 0.01, 0.42]}, "conductivity_mass_in_electron_masses": {"300 K": [0.072, 0.073, 0.089, 0.25], "600 K": [0.098, 0.098, 0.11, 0.26], "900 K": [0.12, 0.12, 0.13, 0.26]}, "seebeck_mass_in_electron_masses": {"300 K": [0.88, 0.89, 0.87, null], "600 K": [0.81, 0.8, 0.77, null], "900 K": [0.68, 0.68, 0.64, 0.063]}, "highest_power_factor_over_relaxation_time_1e10_W_per_m_K2_s": {"300 K": 42, "600 K": 61, "900 K": 51}, "doping_at_that_power_factor_per_cm3": {"300 K": 5e+19, "600 K": 1e+20, "900 K": 2e+20}, "seebeck_coefficient_at_that_power_factor_microvolt_per_K": {"300 K": -161, "600 K": -135, "900 K": -102}, "gap_of_these_bands_eV": 0.16}, "structure": {"cell": {"a": 8.122, "b": 11.339, "c": 6.024}, "sites": [["Ag", "2a", 0, 0, 0], ["Ag", "8f", 0.2972, 0.1884, 0.4881], ["P", "2b", 0.5, 0, 0.0679], ["Te", "4d", 0, 0.205, 0.7283], ["S", "4c", 0.289, 0, 0.2592], ["S", "4e", 0.5, 0.1476, 0.8657]], "relaxed_in": "r²SCAN", "starting_structure": "a calculated one from the Alexandria database"}, "ground_state": {"method": "r²SCAN", "program": "dft", "energy_above_hull_meV_per_atom": 61, "magnetic_order": "none"}, "notes_on_the_results": {"notes": ["The bands are r²SCAN's, corrected by a fit to HSE06's own levels at 50 k-points. Near the edges the fit misses a point that is left out of it by about 8 meV, on average.", "The bands have a gap of 0.16 eV, against an overlap of 0.06 eV in r²SCAN with spin–orbit coupling. HSE06 was made self-consistent on a thin k-mesh, which can widen a narrow gap by about 0.05 eV.", "Within 0.3 eV of their bottom, the conduction bands have minima at a point near k = (0, 0.07, 0.46) (2 valleys, in one spin–orbit branch) and at a point near k = (0.5, 0.01, 0.46) (2 valleys, in one spin–orbit branch). Here k is in the reciprocal axes of the conventional cell. Valleys with a barrier of under 15 meV between them count as one. Where the coupling parts the spins, a valley that is named for a point may lie beside it.", "If the real crystal has a gap, even HSE06 may leave it too narrow or closed, since the structure was relaxed without one, which can move the bonds that set it.", "The undoped crystal's own electrons and holes change the coefficient by 10 μV/K or more up to 10¹⁹ per cm³ at 300 K, up to 10²⁰ at 600 K and up to 10²⁰ at 900 K, and the second set's often at heavier doping and lower temperature too. Those values hang on the gap, and on giving electrons and holes the same relaxation time.", "The values without an axis are for grains of all orientations side by side. It can conduct under 5% as well along a and along b as it does at best, so the coefficient there is of little use, and a few carriers of the other sign can set it.", "The remaining notes are on the crystal's structure and ground state.", "Started from a learned potential's guess instead, DFT relaxes the crystal into another form, with space group Amm2 and 23.53 Å³ per atom, which is 11 meV per atom lower, and which the energy above the hull doesn't count."]}, "run_times": {"this_property": ["r²SCAN+SOC single point with band energies, 13 runs (12 atoms, 72 k-points): from 11 s (bands at 12 k-points) to 1.7 min (bands at 89 k-points) on 16 vCPUs, summing to 14 min.", "Gaussian-process model of a hybrid's correction to the bands, 4 runs: 2 to 3 s each on 4 vCPUs (Intel Xeon), summing to 10 s.", "HSE06+SOC single point with band energies, 4 runs (12 atoms, 18 k-points, light settings): from 1.8 min to 3.0 min (both of those: bands at 9 k-points) on 32 vCPUs (Intel Xeon), summing to 9.5 min.", "BoltzTraP2, band interpolation and Boltzmann transport (12 atoms, 8 bands, 613 irreducible k-points): 15 s on 4 vCPUs (Intel Xeon).", "BoltzTraP2, band interpolation and search for valleys (12 atoms, 8 bands, 613 irreducible k-points): 14 s on 4 vCPUs (Intel Xeon).", "Together these used 8.7 vCPU-hours."]}}